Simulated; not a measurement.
{"formula": "Y2CoO5", "space_group": "Pnma", "property": "electric field gradients and quadrupole couplings", "method": {"name": "r²SCAN+U (U = 2.3 eV on Co)", "program": "dft", "known_error": "In our tests on 74 crystals, none a known magnet or with a U, 83 quadrupole couplings lay typically 10% from the measured ones, but small ones can be far off, and in four salts with nearly degenerate d orbitals Fe's Mössbauer splittings were mostly 1.6 to 3 times too large."}, "notes": ["The gradients are for atoms at rest. Vzz is the tensor's principal value of largest size. A coupling is the size of eQVzz/h, for the isotope's tabulated quadrupole moment Q (Stone, IAEA, INDC(NDS)-0833, 2021). A site's number counts its element's sites in the structure's order.", "The gradients are those of the magnetic state, whose order, uneven filling of the orbitals or slight distortion can give a site a gradient or an asymmetry that the structure's symmetry forbids. Where it makes a site's atoms differ, the largest is given. An NQR line leaves out the hyperfine field of that order, which would split it.", "The remaining notes are on the crystal's structure and ground state.", "r²SCAN+U can choose the wrong magnetic order, or give one to a crystal that really has none."], "caution": "The crystal's structure or ground state is in some doubt; see the notes after the results.", "structure": {"cell": {"a": 10.245, "b": 3.681, "c": 11.114}, "sites": [["Y", "4c", 0.1056, 0.25, 0.2218], ["Y", "4c", 0.1371, 0.25, 0.557], ["Co", "4c", 0.182, 0.25, 0.8787], ["O", "4c", 0.0158, 0.25, 0.8363], ["O", "4c", 0.2207, 0.25, 0.0395], ["O", "4c", 0.2617, 0.25, 0.381], ["O", "4c", 0.2623, 0.25, 0.7286], ["O", "4c", 0.4903, 0.25, 0.1034]], "relaxed_in": "r²SCAN+U (U = 2.3 eV on Co)", "starting_structure": "a calculated one from the Alexandria database"}, "values": {"sites": {"Y1": {"Vzz_1e21_V_per_m2": 5.11, "asymmetry": 0.44}, "Y2": {"Vzz_1e21_V_per_m2": 5.45, "asymmetry": 0.13}, "Co": {"Vzz_1e21_V_per_m2": 11.6, "asymmetry": 0.71, "Vzz_axis": "towards a neighbouring O", "isotope": "59Co", "quadrupole_coupling_size_MHz": 117, "highest_NQR_line_MHz": 23.8}, "O1": {"Vzz_1e21_V_per_m2": 4.81, "asymmetry": 0.06, "isotope": "17O", "quadrupole_coupling_size_MHz": 2.98, "highest_NQR_line_MHz": 0.893}, "O2": {"Vzz_1e21_V_per_m2": 8.5, "asymmetry": 0.69, "isotope": "17O", "quadrupole_coupling_size_MHz": 5.26, "highest_NQR_line_MHz": 1.47}, "O3": {"Vzz_1e21_V_per_m2": 13.8, "asymmetry": 0.64, "isotope": "17O", "quadrupole_coupling_size_MHz": 8.56, "highest_NQR_line_MHz": 2.4}, "O4": {"Vzz_1e21_V_per_m2": 8.59, "asymmetry": 0.59, "isotope": "17O", "quadrupole_coupling_size_MHz": 5.31, "highest_NQR_line_MHz": 1.5}, "O5": {"Vzz_1e21_V_per_m2": 0.84, "asymmetry": 0.16, "isotope": "17O", "quadrupole_coupling_size_MHz": 0.52, "highest_NQR_line_MHz": 0.155}}}, "ground_state": {"method": "r²SCAN+U", "program": "dft", "energy_above_hull_meV_per_atom": 87, "magnetic_order": "ferromagnetic"}, "notes_on_the_results": {"notes": ["By Löwdin's projections, Co's d orbitals hold 6.95 electrons, and dxy + dx²−y² − (dxz + dyz)/2 − dz² is +0.45, with z along the axis of Vzz. These counts move charge from anions to cations, so they compare only between sites with like neighbours, and to about 0.03 electron. A positive imbalance makes Vzz more positive, but uneven p orbitals, which aren't counted, often outweigh it.", "At Y1, Y2, O1, O2, O3, O4 and O5, a coarser mesh of k-points may change the gradient by up to a quarter, or by 0.04 × 10²¹ V/m² where it is small.", "The remaining notes are on the crystal's structure and ground state.", "The electrons with a U may settle in several states, and this is the lowest that a search found in this cell.", "The crystal comes out as a metal with its U, which suits insulators: a U favours moments, and an order of charges or orbitals that would open a gap can be missed."]}, "run_times": {"this_property": ["r²SCAN+U single point with electric field gradients, 2 runs (32 atoms, spin-polarised): 89 s (126 k-points) and 1.9 min (264 k-points) on 16 vCPUs (AMD EPYC).", "r²SCAN+U single point (32 atoms, 256 k-points, spin-polarised): 2.6 min on 16 vCPUs (AMD EPYC).", "Together these used 97 vCPU-minutes."]}}